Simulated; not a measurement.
{"formula": "Mg3MnCo8", "space_group": "R3m", "property": "Bader charges", "method": {"name": "r²SCAN, with Bader's analysis of the density", "program": "our DFT code", "known_error": "In our tests on over 100 crystals, our DFT code's and VASP's mean charges of an element differed by 0.01 e in the median, and by about 0.3 e at most, in perchlorates, where our DFT code's match a calculation with all the electrons."}, "notes": ["Sites are numbered by element in the order of the structure's list, and are given only where an element's atoms differ by 0.05 e or more.", "A Bader charge is not an oxidation state: in a salt it's usually smaller, and in an alloy it also counts how the atoms share the space.", "Our own script averages the atoms' charges, and gives any maximum of the density on a bond between two like atoms of a non-metal or metalloid to those atoms.", "Electrons between the atoms, as in an electride, count as an atom's unless the density has a maximum there.", "The remaining notes are on the crystal's structure and ground state.", "r²SCAN puts the magnetic metals Cr, Fe and Co too low in energy beside many of their compounds, so one that has been made can seem unstable, most of all where that element is among its competing phases.", "r²SCAN can give a metal moments that are too large, or that the real one lacks, and can choose the wrong order."], "structure": {"cell": {"a": 4.801, "c": 23.426}, "sites": [["Mg", "3a", 0, 0, 0], ["Mg", "3a", 0, 0, 0.1263], ["Mg", "3a", 0, 0, 0.5028], ["Mn", "3a", 0, 0, 0.6274], ["Co", "3a", 0, 0, 0.3138], ["Co", "3a", 0, 0, 0.8136], ["Co", "9b", 0.1668, 0.8332, 0.898], ["Co", "9b", 0.1675, 0.8325, 0.3962]], "relaxed_in": "r²SCAN", "starting_structure": "a calculated one from the Alexandria database"}, "values": {"mean_charges_e": {"Mg": 1.59, "Mn": 0.46, "Co": -0.65}, "charges_of_unlike_sites_e": {"Co1": -0.5, "Co2": -0.81, "Co3": -0.62, "Co4": -0.69}, "mean_basin_volumes_Å3": {"Mg": 5.5, "Mn": 13.6, "Co": 15.7}}, "ground_state": {"method": "r²SCAN", "program": "our DFT code", "energy_above_hull_meV_per_atom": 29, "magnetic_order": "ferromagnetic"}, "run_times": {"this_property": ["Our DFT code, r²SCAN single point with Bader charges (12 atoms, 700 k-points, spin-polarised): 66 s on 16 vCPUs (AMD EPYC)."]}}